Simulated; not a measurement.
{"formula": "Pb6O4(BO3)(NO3)", "space_group": "Pmmn", "property": "band gap under pressure", "method": {"name": "r²SCAN+rVV10, from cells of slightly less and more volume with the shape and atoms relaxed, at 0 K", "program": "dft", "known_error": "In our tests of r²SCAN on nine mostly stiff crystals without moments, the gap's dE/d ln V was on average 1.0 eV from the measured one and its dE/dP 7 meV per GPa, though a soft crystal's error per GPa can be many times that."}, "notes": ["Its molecules, chains or layers are only weakly bound to one another, so the modulus, and any slope per GPa, is rough.", "The slopes leave out spin–orbit coupling, which can change them.", "The remaining notes are on the crystal's structure and ground state.", "The gap in r²SCAN+rVV10 is typically 20 to 30% too narrow, by our tests."], "caution": "Some of these results are doubtful; see the notes after them.", "values": {"gap_slope_with_pressure_meV_per_GPa": -161, "gap_slope_with_log_volume_eV": 5.87, "least_direct_gap_slope_with_log_volume_eV": 5.9, "hydrostatic_bulk_modulus_GPa": 36.5}, "structure": {"origin_choice": 2, "cell": {"a": 5.714, "b": 9.388, "c": 11.271}, "sites": [["Pb", "2a", 0.25, 0.25, 0.1324], ["Pb", "2b", 0.25, 0.75, 0.6445], ["Pb", "4e", 0.25, 0.0096, 0.38], ["Pb", "4e", 0.25, 0.0573, 0.8223], ["B", "2a", 0.25, 0.25, 0.5731], ["N", "2b", 0.25, 0.75, 0.0923], ["O", "2a", 0.25, 0.25, 0.4486], ["O", "2b", 0.25, 0.75, 0.205], ["O", "4e", 0.25, 0.1199, 0.6281], ["O", "4e", 0.25, 0.634, 0.0378], ["O", "8g", 0.0024, 0.1023, 0.2449]], "relaxed_in": "r²SCAN+rVV10", "starting_structure": "a measured one from the Crystallography Open Database"}, "ground_state": {"method": "r²SCAN+rVV10", "program": "dft", "energy_above_hull_meV_per_atom": 0, "band_gap_eV": 2.39, "band_gap_with_spin_orbit_eV": 2.43, "magnetic_order": "none"}, "notes_on_the_results": {"notes": ["With 2% less and more volume (steps of 0.02 in ln V), and the shape and atoms relaxed, the pressure changes by +0.79 and −0.67 GPa, which is a bulk modulus of 36.5 GPa. Each 1% of volume changes a by 0.24%, b by 0.34% and c by 0.42%.", "The r²SCAN+rVV10 gap changes by −119 meV when squeezed and by +115 meV when stretched, so dE/d ln V is 5.87 eV and dE/dP is −160.9 meV per GPa.", "The least direct gap changes by −120 meV when squeezed and by +116 meV when stretched, so its dE/d ln V is 5.90 eV and its dE/dP is −161.8 meV per GPa.", "Its elastic constants didn't settle whether the structure is mechanically stable, and these results are for it with its symmetry kept."]}, "run_times": {"this_property": ["r²SCAN+rVV10 relaxation in a fixed cell, 6 runs (36 atoms, 60 k-points): from 26 s (1 step) to 87 s (7 steps) on 16 vCPUs, summing to 4.7 min.", "r²SCAN+rVV10 single point with band energies, 3 runs (36 atoms, 16 k-points): from 21 s (bands at 29 k-points) to 66 s (bands at 70 k-points) on 16 vCPUs, summing to 1.8 min.", "Together these used 1.7 vCPU-hours."]}}